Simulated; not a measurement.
{"formula": "Yb2PI", "space_group": "R-3m", "property": "relaxed structure and formation energy", "method": {"name": "r²SCAN+rVV10", "program": "our DFT code", "known_error": "On compounds with a large volume per atom in our tests, it missed measured formation enthalpies by 0.06 eV per atom and volumes by 1.7% on average. Its competing phases and elements may have used any of our builds. Put on one zero, their energies agreed within 0.13 meV per atom in nine of ten, but about one magnetic run in fifty ended in another state."}, "notes": ["A learned potential took the relaxation's first steps, and DFT finished it. No distortion of lower symmetry was looked for, except any that an order of spins or orbitals brings, so the crystal may be unstable against one.", "The hull is built from a list of measured and predicted phases of these elements, in the same method. Most of those were relaxed by a learned potential and then loosely by DFT, which in a few left the potential's cell as it was.", "The formation energy is relative to fcc Yb, black P (measured enthalpies usually start from red P or else from white P, which lies higher) and solid I₂.", "Our list of phases has no other structure of this formula, so none was compared.", "r²SCAN binds trivalent Yb too weakly, by about 0.6 eV for each Yb atom beyond its usual error, and divalent YbCl₂ by 0.4, in our tests against measurement."], "caution": "Some of these results are doubtful; see the notes after them.", "structure": {"cell": {"a": 4.164, "c": 21.485}, "sites": [["Yb", "6c", 0, 0, 0.2677], ["P", "3a", 0, 0, 0], ["I", "3b", 0, 0, 0.5]], "relaxed_in": "r²SCAN+rVV10", "before_relaxation": {"source": "a calculated one from the Alexandria database", "space_group": "R-3m", "cell": {"a": 4.277, "c": 22.187}, "sites": [["Yb", "6c", 0, 0, 0.2695], ["P", "3a", 0, 0, 0], ["I", "3b", 0, 0, 0.5]]}}, "values": {"formation_energy_eV_per_atom": -1.621, "energy_above_hull_meV_per_atom": 0, "cohesive_energy_eV_per_atom": 3.99, "band_gap_eV": 0.0, "states_at_fermi_level_per_eV_per_atom": 0.68, "unenhanced_sommerfeld_coefficient_mJ_per_K2_per_mol_of_atoms": 1.61, "density_g_per_cm3": 7.78, "volume_Å3_per_atom": 26.88, "magnetic_order": "none", "formation_energy_with_spin_orbit_eV_per_atom": -1.596, "band_gap_with_spin_orbit_eV": 0.0, "states_at_fermi_level_with_spin_orbit_per_eV_per_atom": null, "dimensions_of_bonding": 3, "is_polar": false, "nearest_neighbours_Å": {"Yb–P": 2.79, "Yb–I": 3.24}, "neighbours": {"Yb": "3 P at 2.79 Å and 3 I at 3.24 Å [YbP₃I₃ octahedron, angles 80 to 97°]", "P": "6 Yb at 2.79 Å", "I": "6 Yb at 3.24 Å"}, "shortest_distances_of_other_pairs_Å": {"Yb–Yb": 3.71}, "lowest_mixture_of_other_formulas": [{"formula": "Yb3PI3", "space_group": "I4_132", "share_of_atoms": 0.583, "formation_energy_eV_per_atom": -1.692, "structure_is_by_analogy": true}, {"formula": "Yb4P3", "space_group": "I-43d", "share_of_atoms": 0.389, "formation_energy_eV_per_atom": -1.558, "structure_is_by_analogy": true}, {"formula": "Yb", "space_group": "Im-3m", "share_of_atoms": 0.028, "formation_energy_eV_per_atom": -0.03, "lies_below_the_elements_reference": true, "structure_is_from": "the Materials Project"}], "energy_above_that_mixture_meV_per_atom": -27}, "notes_on_the_results": {"notes": ["The values with spin–orbit coupling rest on a further run, with no atom moved. All the others leave it out. In our tests on six compounds, our DFT code and VASP differed by 0.01 eV per atom on average in the coupling's effect on the formation energy. The states vary steeply with energy near the Fermi level, so their average can be far from the density at that level itself.", "The states at the Fermi level are averaged over about 0.1 eV. Its bands overlap so little that this average may be what gives it most of them, so they and the Sommerfeld coefficient are only rough.", "Through its 3 P and 3 I, Yb shares edges with 12 Yb, and corners with 6 Yb (Yb–P/I–Yb 180°).", "The relaxed crystal is itself among the listed phases, one built by analogy with a form of Ca₂PI.", "No lower state came from starting with parallel spins.", "It has no gap, as the valence and conduction bands overlap, by at least 0.09 eV. r²SCAN puts ytterbium's filled 4f states too high, which often closes a gap. In that functional the crystal's electrons nearly fill whole bands, so the real one may well be a semiconductor."]}, "run_times": {"relaxation_and_ground_state": ["The learned potential PET-MAD, first guess at the structure, which DFT may not use (4 atoms): 19 s on 4 vCPUs (Intel Xeon).", "Our DFT code, r²SCAN+rVV10 single point, 4 runs (4 atoms): from 6 s (338 k-points, light settings) to 12 s (338 k-points, spin-polarised, light settings) on 4 vCPUs (Intel Xeon), summing to 37 s.", "Our DFT code, r²SCAN+rVV10 relaxation, 2 runs (4 atoms): 7 s (392 k-points, 3 steps) and 17 s (196 k-points, 6 steps) on 4 vCPUs (Intel Xeon).", "Our DFT code, r²SCAN+rVV10 relaxation (4 atoms, 2,048 k-points, 4 steps): 19 s on 16 vCPUs (Intel Xeon).", "Our DFT code, r²SCAN+rVV10 single point with band energies (4 atoms, 500 k-points, bands at 213 k-points): 17 s on 4 vCPUs (Intel Xeon).", "Our DFT code, r²SCAN+rVV10 single point with density of states (4 atoms, 1,372 k-points): 18 s on 4 vCPUs (Intel Xeon).", "Our DFT code, r²SCAN+rVV10+SOC single point with density of states (4 atoms, 1,372 k-points): 12 s on 16 vCPUs (AMD EPYC).", "Together these used 16 vCPU-minutes."]}}